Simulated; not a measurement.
{"material": "amorphous B₀.₉La₀.₁O₁.₅ on GaN", "family": "amorphous insulators on GaN and silicon carbide", "design": {"channel": "GaN", "host": "B", "guest": "La", "share": 0.1, "nitrogen": 0}, "what": "band alignment of amorphous B₀.₉La₀.₁O₁.₅ on GaN(0001)", "method": "The line-up is the mean of 10 stacks in r²SCAN, and the insulator's edges are the median of 6 vibrating cells in dielectric-dependent PBE0. All were quenched with the learned potential PET-MAD. The channel's edges are HSE06's, with spin–orbit coupling. The code is our DFT code, but for the channel's lattice and spin–orbit shift and the permittivity, which are VASP's. The interfaces are abrupt, with no interlayer. A stack has a gap if r²SCAN gives it over 0.3 eV at its one k-point. The others are averaged in, and the barriers are unsound if they are the majority. The optical permittivity is from r²SCAN in VASP.", "check_against_measurements": {"summary": "Barriers for holes were compared with 18 photoemission values from three groups, mostly of simple oxides on GaN. A change of insulator within one group's values was 0.63 eV off, against 1.03 eV for predicting no change, but among the metal oxides alone it was hardly better than predicting no change. Barriers for electrons failed the same check (1.6 eV off, no better than no change), and oxynitrides, the interface's own dipole and the other properties are unchecked.", "properties": {"barrier for holes": {"bar": "missed, with an error in a change of 0.63 eV, where 0.5 was allowed and predicting no change gives 1.03", "least_change_taken_as_resolved": "0.65 eV"}}, "failed": {"barrier for electrons": "an error in a change of 1.63 eV, against a bar of 0.50 and 1.60 for predicting no change"}}, "known_limit": "Against 12 measured cases on GaN and SiC, ten of this method's conduction edges were within about 0.8 eV, as often high as low. MgO's was about 3 eV too low, and that of an oxide of Al and Ti 1.5 eV too high. So a change in the barrier for electrons between insulators was no better than predicting none.", "caveats": ["By our own rule, a cell is partly crystallised if its cations' strongest Bragg peak is over half a perfect crystal's. Glassy ones have 0.15 to 0.4 of it, and some lie between.", "The hybrid's gaps of these glasses can miss those of real films by about 2 eV either way. Silica's is 9.9 eV against a measured 8.9 (Afanas'ev and Stesmans, 2000), and MgO's barriers on GaN are 2.3 eV for holes and 0.1 for electrons, against a measured 1.2 and 2.8 (Supardan and colleagues, 2019)."], "percent_of_stacks_with_a_gap": 100.0, "channel_gap_ev": 3.154, "values": {"electron_barrier_ev": 3.931, "hole_barrier_ev": 1.627, "insulator_gap_ev": 8.712, "density_g_cm3": 2.353, "optical_permittivity": 2.276}, "standard_errors_of_sampling": {"electron_barrier_ev": 0.181, "hole_barrier_ev": 0.188, "insulator_gap_ev": 0.183, "density_g_cm3": 0.053, "optical_permittivity": 0.039}, "partly_crystallised_but_counted_with_the_rest": {"stacks": "0 of 10", "cells_of_the_glass": "0 of 6"}, "definitions": "The barrier for holes is the channel's valence edge less the insulator's, and that for electrons is the insulator's conduction edge less the channel's. By our own rule, the glass's valence edge passes over one filled level for every 20 anions, which in oxides usually puts it 0.2 to 0.7 eV under the highest, and with nitrogen can put it further. Its conduction edge passes over up to as many empty levels that are spread over fewer than ten atoms.", "run_times": ["r²SCAN and HSE06 on the channel's crystal in our DFT code (4 atoms): 11 s on 16 vCPUs (Intel Xeon).", "melt, quench and vibrations of the glass with PET-MAD, 6 runs (125 atoms): 1,026 to 1,188 s each on 4 vCPUs (Intel Xeon).", "r²SCAN relaxation of the glass in our DFT code, 6 runs (125 atoms): 302 to 1,343 s each on 16 vCPUs (AMD EPYC, Intel Xeon).", "levels of the glass in our DFT code, once with HSE06 and twice with dielectric-dependent PBE0, 6 runs (125 atoms): 295 to 780 s each on 16 vCPUs (Intel Xeon).", "melt and quench of the insulator on the channel with PET-MAD, 10 runs (307 atoms): 1,076 to 1,894 s each on 16 vCPUs (AMD EPYC, Intel Xeon).", "r²SCAN relaxation of the stack in our DFT code, 10 runs (397 atoms): 549 to 1,030 s each on 16 vCPUs (Intel Xeon)."]}